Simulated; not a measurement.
{"conductor": "MoSi2 (C11b)", "boundary": "(112)[1-10] symmetric tilt boundary", "disorientation_deg": 60, "guest": "Ru in place of Si", "series": ["The resistance that guests add to the (112)[1-10] symmetric tilt boundary of MoSi2 (C11b)", "The resistance that Ru adds to conductors' grain boundaries"], "method": "Landauer transmission at zero bias between two semi-infinite perfect crystals, from plane-wave PAW DFT in our DFT code, in r²SCAN, PBEsol and LAK (the meta-GGA of Lebeda, Aschebrock and Kümmel), all on one structure. The junction's potential comes from a slab of 428 atoms, with about 25 Å or more of each crystal, k-points that span 38 Å or more, a Gaussian smearing of 0.1 eV and no search for lower electronic states. Each crystal's potential comes from a bulk run of its own. The plane waves fade out smoothly around 450 eV in r²SCAN, 360 eV in PBEsol and 570 eV in LAK. The conductance per area, G, is averaged over the electrons' energies at 300 K, with the atoms at rest, and is summed over 699 inequivalent k-points in r²SCAN, which the program refined. With G₁ and G₂ the perfect crystals' ballistic conductances, the specific resistance is 1/G − (1/G₁ + 1/G₂)/2, a formula that takes the arriving electrons' directions to be randomised. 1 fΩ m² is 10⁻¹⁵ Ω m². Those sizes and methods are of the cell with 1.22 guests per nm². The clean boundary has the same cutoffs, in its own repeat.", "structure_found_by": "The clean boundary is flat, ordered and at 0 K. 1,605 trials on interatomic potentials, ranked by the learned potential PET-MAD, proposed its forms, at the crystal's own composition. r²SCAN relaxed the best in a periodic bicrystal, whose boundaries are about 14 Å apart, and this is the lowest that ended soundly, or the simplest that ties with it. It was then set between two perfect crystals at r²SCAN's lattice, which were held at the offset of that bicrystal's grains, and r²SCAN relaxed the 21 Å between them again, in a slab with about 7 Å or more of each. At 1.22 guests per nm², a learned potential proposed the guest's sites, r²SCAN relaxed 4 of them, and the lowest sound one was taken. Every cell was relaxed as a bicrystal with guests at one of its two boundaries, whose grains could part and slide, and then between perfect crystals as the clean one was. The guests are an ordered array, and not a random one. The dilute guest had no moment over 0.1 μB, so no cell has spin.", "tests": "On 15 ordered grain boundaries in 11 conductors, 25 Å of each crystal in the slab changed the resistance by at most 0.5%. Relaxing a region about 10 Å thicker around each of those boundaries changed its resistance by at most 2%. As a second code, SIESTA with TBtrans repeated 200 of our smaller ordered boundaries in PBEsol, on the same structures and by the same formula. Of those, 95 had a guest, and 183 were drawn at random. It gave no result on 2 more. Our DFT code's whole resistance differed from SIESTA's by a median 1.3%, and by at most 20%. In seven null tests, in which the guest was the host's own atom in a shaken supercell, the resistance came within 1.5% of the clean boundary's, and our margin for a real change is twice that. Without the refined run, what the guests add in the main method moved by a median 0.2% of the clean boundary's resistance, and by at most 3%, in 51 cells of 19 cases. A null test at copper's coherent twin was then 3.6% off, so without that run the margin is 7% at a boundary that reflects under a tenth. None of those 51 cells was of this crystal.", "lab_check": "We found no usable measurement of what a known amount of an impurity adds to a boundary's resistance. On elemental metals' clean boundaries this method missed its lab check, as in earlier studies, since real polycrystals resisted up to several times as much.", "the_dilute_site": {"about": "In r²SCAN, PBEsol and RPBE, on r²SCAN's structures, scaled to each method's lattice, at a fixed length and at 0 K. A negative energy favours the boundary over the guest's lowest such site in the bulk. This crystal's defects settle slowly with the cell, but for Si sites at this twin the errors of the bulk's cell and of the boundary's mostly cancel. In 20 tests, twice the area moved such an energy by about 0.04 eV on average (3 to 6% of the mean size), and by 0.2 eV at most. The lab check above isn't of these energies.", "sort": "in place of Si", "distance_from_the_boundary's_plane_A": 0.0, "segregation_energy_eV": {"r²SCAN": -2.69, "PBEsol": -2.56, "RPBE": -2.42}}, "by_coverage": [{"guests_per_nm2": 1.22, "guests'_spacing_along_their_rows_and_between_those_A": [9.1, 9.1], "doubts": ["Some of these results are doubtful; see the notes after them."], "results": {"r²SCAN": {"specific_resistance_fOhm_m2": 44.5, "conductance_per_fOhm_m2": 0.01917, "perfect_crystal's_ballistic_conductance_per_fOhm_m2": 0.13, "percent_of_channels_reflected": 85.2, "program's_estimate_of_the_k_sum's_error_in_the_conductance_percent": 1.0}, "PBEsol": {"specific_resistance_fOhm_m2": 38.5, "conductance_per_fOhm_m2": 0.022, "perfect_crystal's_ballistic_conductance_per_fOhm_m2": 0.144, "percent_of_channels_reflected": 84.7, "program's_estimate_of_the_k_sum's_error_in_the_conductance_percent": 1.0}, "LAK": {"specific_resistance_fOhm_m2": 48.0, "conductance_per_fOhm_m2": 0.01766, "perfect_crystal's_ballistic_conductance_per_fOhm_m2": 0.116, "percent_of_channels_reflected": 84.8, "program's_estimate_of_the_k_sum's_error_in_the_conductance_percent": 0.9}}, "clean_boundary's_specific_resistance_fOhm_m2": {"r²SCAN": 14.8, "PBEsol": 13.7, "LAK": 16.4}, "added_resistance_fOhm_m2": {"r²SCAN": 29.6, "PBEsol": 24.8, "LAK": 31.7}, "added_as_percent_of_the_clean": {"r²SCAN": 199, "PBEsol": 181, "LAK": 193}, "agreement": "All 3 methods with a value have it raise the resistance, by 181% to 199%.", "in_r²SCAN": {"guest's_neighbours_within_1.25_times_its_shortest_bonds_A": {"Si": [2.29, 2.61, 2.61, 2.61, 2.61], "Mo": [2.62, 2.62]}, "widening_over_the_clean_boundary_A": 0.01, "grains'_slide_from_the_start_A": 0.0, "largest_change_in_a_distance_under_3.5_A_from_the_start_A": 0.01, "guest's_Bader_charge_e": -0.61}, "notes_on_the_results": {"doubts": ["In r²SCAN and PBEsol and LAK this cell or the clean one lacks the second, refined self-consistent run, so their difference is less sure.", "That matters more in this crystal. ", "In the transmission's longer slab r²SCAN leaves a force of 0.11 eV/Å on a relaxed atom.", "In r²SCAN, PBEsol and LAK: a crystal has few channels. "]}}], "the_boundary": {"about": "In r²SCAN, for the clean boundary in the periodic bicrystal. A bond joins unlike atoms within 3.28 Å. An atom is disturbed if its neighbours lie, as a root mean square, over a tenth of the shortest bond from their places in either grain.", "lattice_constants_A": [3.202, 3.202, 7.818], "energy_J_m2": 1.623, "excess_volume_A3_per_A2": 0.39, "repeat's_area_A2": 20.5, "the_boundary's_plane_is": "a mirror", "disturbed_atoms_per_nm2": 34.2, "net_bonds_missing_per_nm2": 9.8, "shortest_distances_A": {"bicrystal": {"Mo–Mo": 3.16, "Mo–Si": 2.44, "Si–Si": 2.26}, "bulk": {"Mo–Mo": 3.2, "Mo–Si": 2.6, "Si–Si": 2.58}}}, "structure_at_1.22_guests_per_nm2": {"guest's_place_among_the_atoms_between_counted_from_0": 64, "repeat_in_the_plane_A": [[9.056, 0.0, 0.0], [4.528, 9.0347, 0.0]], "lower_crystal": {"fills_the_heights_below_A": 3.788, "vectors_A": [[0.0, 4.5174, 0.0], [-4.528, 0.0, 0.0], [2.264, 1.1347, 1.9591]], "atoms_A": [["Mo", 1.131, 7.33, 4.111], ["Si", 1.131, 5.061, 5.425], ["Si", 1.131, 2.833, 6.715]]}, "atoms_between_A": [["Mo", 10.187, 7.327, 4.108], ["Mo", 5.659, 7.327, 4.11], ["Mo", 5.659, 2.81, 4.108], ["Mo", 10.187, 2.809, 4.109], ["Si", 7.924, 1.692, 4.755], ["Si", 3.394, 1.692, 4.755], ["Si", 7.923, 6.21, 4.754], ["Si", 3.395, 6.21, 4.754], ["Si", 10.187, 5.058, 5.417], ["Si", 5.659, 5.056, 5.422], ["Si", 5.659, 0.538, 5.42], ["Si", 1.131, 0.54, 5.431], ["Mo", 12.452, 8.459, 6.07], ["Mo", 7.921, 8.459, 6.07], ["Mo", 7.922, 3.939, 6.069], ["Mo", 3.395, 3.939, 6.069], ["Si", 10.187, 2.824, 6.716], ["Si", 5.659, 2.822, 6.715], ["Si", 10.187, 7.341, 6.715], ["Si", 5.659, 7.342, 6.714], ["Si", 7.923, 1.668, 7.395], ["Si", 3.395, 1.668, 7.395], ["Si", 7.924, 6.194, 7.397], ["Si", 3.394, 6.194, 7.397], ["Mo", 10.187, 5.074, 7.997], ["Mo", 5.659, 5.066, 8.009], ["Mo", 5.659, 0.551, 8.011], ["Mo", 1.131, 0.553, 8.032], ["Si", 3.398, 3.956, 8.678], ["Si", 7.92, 3.956, 8.678], ["Si", 7.918, 8.473, 8.696], ["Si", 12.456, 8.473, 8.696], ["Si", 10.187, 2.801, 9.333], ["Si", 5.659, 7.331, 9.335], ["Si", 10.187, 7.317, 9.357], ["Si", 5.659, 2.803, 9.361], ["Mo", 7.921, 6.209, 9.997], ["Mo", 3.397, 6.209, 9.997], ["Mo", 3.39, 1.679, 10.006], ["Mo", 7.927, 1.679, 10.006], ["Si", 10.187, 5.059, 10.534], ["Si", 5.659, 0.536, 10.541], ["Si", 5.659, 5.08, 10.566], ["Si", 1.131, 0.554, 10.68], ["Si", 3.392, 3.941, 11.329], ["Si", 7.926, 3.941, 11.329], ["Si", 7.906, 8.461, 11.36], ["Si", 12.467, 8.461, 11.36], ["Mo", 10.187, 2.885, 11.863], ["Mo", 5.659, 2.799, 11.878], ["Mo", 5.659, 7.256, 11.888], ["Mo", 10.187, 7.327, 11.904], ["Si", 7.997, 1.71, 12.7], ["Si", 3.321, 1.71, 12.7], ["Si", 7.955, 6.251, 12.746], ["Si", 3.362, 6.251, 12.746], ["Si", 5.659, 0.505, 12.951], ["Si", 10.187, 5.025, 12.967], ["Si", 5.659, 4.965, 12.971], ["Mo", 3.336, 3.959, 14.104], ["Si", 5.659, 8.264, 14.103], ["Mo", 7.982, 3.959, 14.104], ["Mo", 8.044, 8.461, 14.103], ["Mo", 12.33, 8.461, 14.103], ["Ru", 1.131, 1.521, 14.104], ["Si", 5.659, 4.965, 15.236], ["Si", 10.187, 5.025, 15.241], ["Si", 5.659, 0.505, 15.256], ["Si", 7.955, 6.251, 15.462], ["Si", 3.363, 6.251, 15.462], ["Si", 3.321, 1.71, 15.507], ["Si", 7.998, 1.71, 15.507], ["Mo", 10.187, 7.327, 16.303], ["Mo", 5.659, 7.256, 16.319], ["Mo", 5.659, 2.799, 16.329], ["Mo", 10.187, 2.885, 16.345], ["Si", 7.907, 8.461, 16.847], ["Si", 12.467, 8.461, 16.847], ["Si", 3.392, 3.941, 16.879], ["Si", 7.926, 3.941, 16.879], ["Si", 1.131, 0.554, 17.527], ["Si", 5.659, 5.08, 17.642], ["Si", 5.659, 0.536, 17.666], ["Si", 10.187, 5.059, 17.674], ["Mo", 3.391, 1.679, 18.201], ["Mo", 7.928, 1.679, 18.201], ["Mo", 7.921, 6.209, 18.21], ["Mo", 3.397, 6.209, 18.21], ["Si", 5.659, 2.803, 18.846], ["Si", 10.187, 7.317, 18.851], ["Si", 5.659, 7.331, 18.872], ["Si", 10.187, 2.8, 18.874], ["Si", 7.918, 8.473, 19.511], ["Si", 12.456, 8.473, 19.511], ["Si", 3.398, 3.956, 19.529], ["Si", 7.92, 3.956, 19.529], ["Mo", 1.131, 0.553, 20.175], ["Mo", 5.659, 0.551, 20.196], ["Mo", 5.659, 5.066, 20.198], ["Mo", 10.187, 5.074, 20.21], ["Si", 7.924, 6.194, 20.81], ["Si", 3.394, 6.194, 20.81], ["Si", 3.395, 1.668, 20.812], ["Si", 7.923, 1.668, 20.812], ["Si", 10.187, 2.824, 21.491], ["Si", 5.659, 2.822, 21.493], ["Si", 5.659, 7.342, 21.494], ["Si", 10.187, 7.341, 21.492], ["Mo", 12.453, 8.459, 22.137], ["Mo", 7.922, 8.459, 22.137], ["Mo", 3.396, 3.939, 22.138], ["Mo", 7.923, 3.939, 22.138], ["Si", 10.187, 5.057, 22.79], ["Si", 5.659, 5.056, 22.786], ["Si", 1.131, 0.54, 22.776], ["Si", 5.659, 0.538, 22.788], ["Si", 7.924, 1.692, 23.452], ["Si", 3.394, 1.692, 23.452], ["Si", 3.396, 6.21, 23.453], ["Si", 7.923, 6.21, 23.453], ["Mo", 10.187, 7.327, 24.099], ["Mo", 5.659, 7.327, 24.097], ["Mo", 10.187, 2.809, 24.098], ["Mo", 5.659, 2.81, 24.099]], "upper_crystal": {"fills_the_heights_above_A": 24.419, "vectors_A": [[0.0, -4.5174, 0.0], [4.528, 0.0, 0.0], [-2.264, -1.1347, 1.9591]], "atoms_A": [["Mo", 1.131, 0.564, 20.178], ["Si", 1.131, 2.833, 21.492], ["Si", 1.131, 5.061, 22.783]]}}, "run_times": ["r²SCAN relaxation between two leads, in our DFT code (53 atoms): 12 s on one H200.", "r²SCAN relaxation of a bicrystal and its third vector, in our DFT code (168 atoms): 96 s on 32 vCPUs (AMD EPYC).", "r²SCAN relaxation of a bicrystal and its third vector, in our DFT code (168 atoms): 9 s on one H200.", "r²SCAN relaxation between two leads, in our DFT code (212 atoms): 215 s on 32 vCPUs (AMD EPYC).", "r²SCAN transmission in our DFT code (428 atoms): 1,152 s on one H100.", "PBEsol transmission in our DFT code (428 atoms): 708 s on one H100.", "LAK transmission in our DFT code (428 atoms): 1,586 s on one H100.", "r²SCAN transmission in our DFT code (107 atoms): 742 s on 32 vCPUs (Intel Xeon).", "PBEsol transmission in our DFT code (107 atoms): 233 s on 32 vCPUs (AMD EPYC).", "LAK transmission in our DFT code (107 atoms): 1,507 s on 32 vCPUs (Intel Xeon)."]}